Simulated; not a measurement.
{"formula": "Cu2MgF6", "space_group": "Pnnm", "property": "band gap", "method": {"name": "HSE06, without phonons or spin–orbit coupling", "program": "dft", "known_error": "In our tests on 44 magnetic insulators of 3d metals, HSE06 missed the measured gap, mostly an edge of absorption, by 0.7 eV on average, and was usually too wide."}, "notes": ["Excitations within a partly filled d shell can absorb light far below this gap.", "Coordinates of k are in the reciprocal axes of the conventional cell.", "The remaining notes are on the crystal's structure and ground state.", "r²SCAN can choose the wrong magnetic order, or give one to a crystal that really has none."], "values": {"band_gap_eV": 4.84, "gap_type": "indirect, but nearly direct", "valence_top_at": "Γ", "conduction_bottom_at": "zone-boundary point k = (0.5, 0.5, 0.5)", "least_direct_gap_eV": 4.85, "least_direct_gap_at": "zone-boundary point k = (0, 0, 0.5)", "sizes_of_the_largest_moments_within_atomic_spheres_μB": {"Cu": 0.83}}, "structure": {"cell": {"a": 4.578, "b": 5.567, "c": 8.366}, "sites": [["Cu", "4e", 0, 0, 0.181], ["Mg", "2c", 0, 0.5, 0], ["F", "4g", 0.1855, 0.1673, 0], ["F", "8h", 0.2487, 0.1403, 0.3335]], "relaxed_in": "r²SCAN", "starting_structure": "a calculated one from the Alexandria database"}, "ground_state": {"method": "r²SCAN", "program": "dft", "energy_above_hull_meV_per_atom": 51, "band_gap_eV": 1.43, "magnetic_order": "antiferromagnetic"}, "run_times": {"this_property": ["HSE06 single point with band energies (18 atoms, 32 k-points, bands at 1 k-point, spin-polarised): 80 s on 16 vCPUs (AMD EPYC)."]}}